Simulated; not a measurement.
{"formula": "Ti4RhGa3", "space_group": "P4/mmm", "property": "plasma frequency and Fermi velocity", "method": {"name": "r²SCAN", "program": "The DFT code and BoltzTraP2 26.3.1", "known_error": "In our tests on 28 metals, its plasma frequencies missed the measured ones by 13% in the median and were mostly too high, most of all in the magnets Fe and FeSn, at 1.7 and 2.6 times the measured."}, "notes": ["BoltzTraP2 interpolated the bands from 408 irreducible k-points. The sums over the Fermi surface are at 300 K, without spin–orbit coupling. The plasma frequency is Drude's, unscreened. All electrons are taken to have one mean free path λ, which isn't calculated. Correlations that make electrons heavier are left out.", "These are the figures of the magnetic order that is given, and can change much with that order."], "caution": "The crystal's structure or ground state is in some doubt; see the notes after the results.", "structure": {"cell": {"a": 3.318, "c": 11.224}, "sites": [["Ti", "2g", 0, 0, 0.1229], ["Ti", "2g", 0, 0, 0.3756], ["Rh", "1c", 0.5, 0.5, 0], ["Ga", "1d", 0.5, 0.5, 0.5], ["Ga", "2h", 0.5, 0.5, 0.2462]], "relaxed_in": "r²SCAN", "starting_structure": "a calculated one from the Alexandria database"}, "values": {"plasma_frequency_eV": 3.64, "rms_fermi_velocity_1e5_m_per_s": 3.14, "resistivity_times_mean_free_path_1e-16_ohm_m2": 12.3, "lowest_plasma_frequency_eV": 3.33, "highest_plasma_frequency_eV": 3.78, "resistivity_times_mean_free_path_along_best_axis_1e-16_ohm_m2": 11.1, "resistivity_times_mean_free_path_along_worst_axis_1e-16_ohm_m2": 15.7, "spin_polarisation_of_current_percent": 8}, "ground_state": {"method": "r²SCAN", "program": "dft", "energy_above_hull_meV_per_atom": 122, "magnetic_order": "ferrimagnetic", "kind_of_order_is_decided_in_this_method": false}, "notes_on_the_results": {"notes": ["The plasma frequency is 3.78 eV in the ab plane and 3.33 along c, with a root mean square of 3.64.", "The resistivity times λ is 11.1 × 10⁻¹⁶ Ω m² in the ab plane and 15.7 along c, with a harmonic mean of 12.3.", "The mean plasma frequency is 2.67 eV for the majority spin and 2.47 eV for the minority spin, which add in squares. In these sums the two spins have 0.43 and 0.36 states per eV and atom, with root-mean-square velocities of 3.12 and 3.17 × 10⁵ m/s. With one relaxation time, the current's spin polarisation is 8%, in favour of the majority spin.", "The remaining notes are on the crystal's structure and ground state.", "The magnetic order is undecided, since the lowest states are too close to rank with confidence. DFT often gives a metal weak moments that the real one lacks, so this one's may not be real."]}, "run_times": {"this_property": ["r²SCAN single point with band energies, 5 runs (8 atoms, 768 k-points, spin-polarised): from 22 s (bands at 320 k-points) to 38 s (bands at 72 k-points) on 16 vCPUs, summing to 2.3 min.", "BoltzTraP2, band interpolation and Boltzmann transport, 3 runs (8 atoms): from 4 s (12 bands, 72 irreducible k-points) to 10 s (13 bands, 408 irreducible k-points) on 4 vCPUs (AMD EPYC), summing to 21 s.", "Together these used 38 vCPU-minutes."]}}